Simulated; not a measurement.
{"formula": "CaCeCu2Ge2", "space_group": "P-3m1", "property": "magnetic ground state among collinear orders", "method": {"name": "r²SCAN", "program": "dft", "known_error": "On compounds of Ce, Yb and the actinides in our tests, it told rightly whether a magnet has a net moment or is an antiferromagnet in 29 of 41, and gave moments to 30 of 43 that have no magnetic order. Its competing phases and elements may have used any of our builds. Put on one zero, their energies agreed within 0.13 meV per atom in nine of ten, but about one magnetic run in fifty ended in another state."}, "notes": ["The moments are spins alone, and a site's is that within a sphere whose radius is about 0.4 of its atom's shortest bond.", "r²SCAN leaves the 4f electron of trivalent Ce at the Fermi level, which can make an insulator a metal. A partly filled 4f shell has several states in r²SCAN, and a calculation can end in one that is up to 0.1 eV per atom above the lowest.", "The moment on Ce is the spin alone, without the orbital moment, which opposes the spin and is usually larger."], "caution": "Some of these results are doubtful; see the notes after them.", "values": {"magnetic_order": "antiferromagnetic", "kind_of_order_is_decided_in_this_method": false, "net_moment_μB_per_formula_unit": 0.0, "site_moments_μB": {"Ce": [0.5, -0.5]}, "list_of_orders": [{"order": "the ground state's order (spins opposed in 2/3 of the Ce–Ce pairs at 4.24 Å and half at 7.75 Å)", "energy_meV_per_magnetic_atom": -3.4}, {"order": "spins opposed in 2/3 of the Ce–Ce pairs at 4.24 Å and all at 7.75 Å", "energy_meV_per_magnetic_atom": -3.3}, {"order": "spins opposed in 2/3 of the Ce–Ce pairs at 4.24 Å and none at 7.75 Å", "energy_meV_per_magnetic_atom": -3.2}, {"order": "no moments", "energy_meV_per_magnetic_atom": 0}]}, "structure": {"cell": {"a": 4.245, "c": 7.76}, "sites": [["Ca", "1a", 0, 0, 0], ["Ce", "1b", 0, 0, 0.5], ["Cu", "2d", "1/3", "2/3", 0.2502], ["Ge", "2d", "1/3", "2/3", 0.7351]], "relaxed_in": "r²SCAN", "starting_structure": "a calculated one from the Alexandria database"}, "ground_state": {"method": "r²SCAN", "program": "dft", "energy_above_hull_meV_per_atom": 0}, "notes_on_the_results": {"notes": ["By their coarse meshes of k-points, the list's energies can be several meV off.", "The magnetic order is undecided, since the lowest states are too close to rank with confidence. The values are for one of them. Spins are opposed in 2/3 of the Ce–Ce pairs at 4.24 Å. Only some starts reach its moments, and DFT often gives such a metal moments that the real one lacks, so this one's may not be real.", "This is the lowest state found from eight collinear starts. The list's distances and energies, per Ce, are from rougher runs with fewer k-points, on the structure relaxed from parallel spins. With the two compared states relaxed and with the full k-points, this state lies 3.0 meV per Ce below the state without moments."]}}